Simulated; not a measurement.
{"property": "capture of carriers at a defect's level", "host": "α-Al₂O₃", "formula": "Al2O3", "space_group": "R-3c", "defect": "an interstitial Rh", "symbol": "Rh_i", "level": "(-1/-2)", "series": ["Capture at the levels of Rh_i in α-Al₂O₃", "Capture at the (-1/-2) level of Rh_i in α-Al₂O₃, alone and with a neighbouring defect", "Capture at the (-1/-2) level of interstitials in α-Al₂O₃", "Capture at the (-1/-2) level of interstitial Rh, in several hosts"], "method": "Every value is calculated by DFT, and not measured, in our plane-wave PAW DFT code. Each is under its method's name: the screened hybrid HSE06; DD-r²SCAN, which is r²SCAN with a share of 1/ε∞ = 0.322 of unscreened exact exchange; the middle-range hybrid HISS; or plain r²SCAN, whose gap is too narrow. The cell has 190 sites, on r²SCAN's lattice, with one mean-value k-point and smooth cutoffs centred on 510 eV (HSE06 and HISS) and 540 eV (DD-r²SCAN and r²SCAN). Each charge's start came from a search of many sites, shapes and spins in r²SCAN and HSE06. HSE06 relaxed those starts. To find two states that a downhill path joins, one charge's structure is then given the other charge and relaxed. Each method relaxed both states at those spins, and followed each along the line through the minima, with closed shells kept unpolarised. Lower electronic states were searched for at both minima's structures, and not at the other points. The points take a looser SCF tolerance than the default, which moved a test's energy by under 0.2 meV. Where the carrier leaves its orbital on the defect, the difference of the two curves is extended as a straight line. Levels have Kumagai and Oba's correction (Phys. Rev. B 89, 195205), and count from that method's own band edges. The ions beyond the cell are added, as a second vibration that a point charge displaces, to the relaxation energies, Huang–Rhys factors, light, barriers and cross-sections. Cross-sections follow Alkauskas, Yan and Van de Walle (Phys. Rev. B 90, 075202), on each method's anharmonic curves. All take HSE06's electron–phonon coupling with the bands within 26 meV of the edge, uncorrected for the cell's charge, and a point charge's Sommerfeld factor at HSE06's harmonic mean mass. That analysis is by our own code. There is no spin–orbit coupling, dispersion term, vibrational entropy or narrowing of the gap by vibrations.", "lab_check": {"result": "This kind missed most of the marks that were set before it was compared with measurements. Only its levels passed. The figures are HSE06's, mostly for Si, Ge and GaN, and no gate oxide or silicon nitride was checked.", "levels": "Passed in HSE06 and DD-r²SCAN, and missed in the other two. 55 of 57 were found, and missed by 0.13 eV on average (10% of the gap), and by up to 0.67. DD-r²SCAN's missed by 0.13, HISS's by 0.18 and r²SCAN's by 0.28. Differences within a host missed by 0.14 eV, which is 90% of their mean size, though those over 0.2 eV had the right sign in 93% of pairs. The only three in oxides (Ga₂O₃ and ZnO) were all about 0.4 eV too shallow (34 to 71% of their depth). HSE06's gaps of GaN and AlN are 8% too narrow, and the other hybrids' 5 to 16% too wide. Oxides' gaps may be further off.", "relaxation_energies": "Missed. 20 were too large by 0.17 eV on average (53% of the measured mean), as an offset and not a factor, and the other hybrids' were larger still. In GaN about 0.07 eV of that comes from how the measured ones are defined. Changes within a host were good to 28%, and those over 0.1 eV had the right sign in 96% of pairs. Ten phonon energies were 37% too low, largely as they leave out the ions beyond the cell.", "light": "Missed. All 16 energies were too low, by 0.45 eV on average (17%; DD-r²SCAN's missed by 12% and HISS's by 11%) and by up to 1.3 in ZnO, though changes over 0.2 eV within a host all had the right sign. Ten widths in GaN were within 11% on average, but their order was unreliable.", "cross_sections": "Missed badly. 30 of 44 got a value. The 16 that release under three times their relaxation energy were off by a median factor of 10, and by up to 10⁵. The other 14 were off by a median factor of about 6,000, and by up to 10¹⁰ or more, nearly all too low, as were all 7 at attractive centres.", "barriers": "Missed. The cross-sections' own had a value for only 11, which missed by 0.02 eV on average, or as much as their size. Of the 16 classical barriers on the curves, 8 were under 0.1 eV, and the rest were 0.12 to 2.3 eV. So a high barrier or a small cross-section here doesn't show that the real capture is slow."}, "known_error": "A random sample, of 69 levels of 25 defects, was repeated in HSE06 in a cell about twice as large, at one k-point. In gaps over 2 eV the levels moved by 0.3% of the gap on average, the relaxation energies by 1.5% of their mean and the barriers by 5% of theirs. In narrower gaps those were 1.3%, 7% and 27%, the last mostly in a few cases. Cross-sections typically moved under twofold, but at worst by over 10⁵ (in Ge). By the later, fuller set of those repeats, about one in nine distances between the minima, and one in seven Huang–Rhys factors, moved by 10% or more. Searching 26 crossings in all coordinates changed their barriers by about 20% of their mean, and lowered 5 by over 0.1 eV. In a small cell, VASP's HSE06 repeated 172 sums of the two relaxation energies to 0.3% of their mean in the wider gaps, and to 0.5% in the narrower. In one more it ended in another electronic state, and was 55% higher. A barrier that rests on an extended curve is rough. Searching 47 defects again, with three times the random moves, found a state that was over 0.1 eV lower at 5 of their 154 stable charges (3%), all in oxides.", "definitions": "Q is the mass-weighted distance along the straight line from the higher charge's minimum (x = 0) to the lower's (x = 1). A charge's relaxation energy is its energy at the other's structure above its own minimum. Its phonon energy is from the cell's curvature along Q about that minimum, and its Huang–Rhys factor counts the phonons in its relaxation. A barrier on the curves is the least classical energy at which the two states meet, with the carrier at its band's edge. Tunnelling or a crossing off the line can make a real activation energy far lower, and a repulsive centre's field adds to it. Marcus's is (released − λ)²/4λ, for the mean relaxation energy λ, where the two are within twofold. A capture is inverted if it releases more than the final charge's relaxation energy. Light's energies are vertical ones, between the level and that band's edge. They're given where they lie in the gap and both charges keep the carrier on the defect, and don't show that it glows. A width is at half height, for a Gaussian. It takes one vibration along the line for all those in the cell, and so is narrower than they would give wherever soft and stiff ones both take part. A cross-section is for direct capture by many phonons alone, into one final structure, and is the coefficient over √(3kT/m), with the density-of-states mass. It leaves out capture through excited or hydrogen-like states, other vibrations, Auger capture and light, so a real one can be far larger. The carrier is taken to be in its band, though many oxides trap holes by themselves. A host's atom between the sites, with an empty site beside it, has sometimes just swung aside by about 1 Å, with its bonds whole. A small v is a vacancy.", "notes_with_values_in_HSE06_unless_they_name_another_method": ["Some of these results are doubtful; see the notes after them."], "band_gap_eV": {"HSE06": 8.11, "DD-r²SCAN": 10.15, "HISS": 9.45, "r²SCAN": 7.15}, "level_above_valence_band_eV": {"HSE06": 7.64, "DD-r²SCAN": 8.82, "HISS": 8.51, "r²SCAN": 6.79}, "distance_between_the_minima_u½Å": {"HSE06": 3.65, "DD-r²SCAN": 3.95, "HISS": 3.91, "r²SCAN": 3.3}, "longest_move_of_an_atom_Å": {"HSE06": 0.26, "DD-r²SCAN": 0.31, "HISS": 0.31, "r²SCAN": 0.26}, "part_of_each_relaxation_energy_from_ions_beyond_the_cell_eV": 0.39, "states": [{"charge": -1, "net_spin_μB": 0, "structure_in_HSE06": "One Rh lies between the sites, with 5 O at 1.99 to 2.55 Å and 4 Al at 2.18 to 2.48 Å. Of the host's other atoms, these have drawn apart: O–Al from 1.97 to 2.89 Å.", "relaxation_energy_eV": {"HSE06": 1.67, "DD-r²SCAN": 1.86, "HISS": 1.88, "r²SCAN": 1.59}, "phonon_energy_meV": {"HSE06": 31, "DD-r²SCAN": 31, "HISS": 32, "r²SCAN": 33}, "Huang_Rhys_factor": {"HSE06": 45.0, "DD-r²SCAN": 50.0, "HISS": 50.0, "r²SCAN": 40.0}}, {"charge": -2, "net_spin_μB": 1, "structure_in_HSE06": "One O lies between the sites, with 4 Al at 1.84 to 2.14 Å, 2 O at 2.16 to 2.28 Å and 1 Rh at 2.27 Å. One Rh lies between the sites, with 6 O at 2.19 to 2.80 Å and 5 Al at 2.20 to 2.79 Å. A 4-fold site of O is empty, 1.19 Å from the O and 1.27 Å from the Rh. Those two atoms are 2.27 Å apart. Of the host's other atoms, these have drawn apart: O–Al from 1.97 to 2.69 Å.", "relaxation_is_a_rough_one_from_an_extended_curve_in": "HSE06, DD-r²SCAN, HISS and r²SCAN", "relaxation_energy_eV": {"HSE06": 1.71, "DD-r²SCAN": 1.77, "HISS": 1.77, "r²SCAN": 1.5}, "phonon_energy_meV": {"HSE06": 34, "DD-r²SCAN": 27, "HISS": 27, "r²SCAN": 29}, "Huang_Rhys_factor": {"HSE06": 43.0, "DD-r²SCAN": 55.0, "HISS": 54.0, "r²SCAN": 41.0}}], "electron_capture": {"reaction": "Rh_i(-1) + e⁻ → Rh_i(-2)", "centre": "repulsive", "energy_released_eV": {"HSE06": 0.47, "DD-r²SCAN": 1.33, "HISS": 0.93, "r²SCAN": 0.36}, "barrier_rests_on_an_extended_curve_in": "HSE06, DD-r²SCAN, HISS and r²SCAN", "barrier_on_the_curves_eV": {"DD-r²SCAN": 0.03}, "Marcus's_barrier_eV": {"HSE06": 0.22, "DD-r²SCAN": 0.03, "HISS": 0.11, "r²SCAN": 0.23}, "absorbed_light_that_frees_the_carrier_eV": {"HSE06": 2.14, "DD-r²SCAN": 3.19, "HISS": 2.81, "r²SCAN": 1.95}, "direct_multiphonon_cross_section_at_300_K_cm²": {"HSE06": 7.5e-19, "r²SCAN": 8.4e-19}, "in_HSE06": {"coupling_eV_per_u½Å": 0.17, "coupling_taken_at": "Rh_i(-2)", "Sommerfeld_factor_at_300_K": 0.011, "coefficient_at_300_K_cm³_per_s": 1.4e-11, "cross_section_cm²": {"150 K": 2.5e-21, "450 K": 1e-17}, "its_activation_energy_near_300_K_eV": 0.19}}, "hole_capture": {"reaction": "Rh_i(-2) + h⁺ → Rh_i(-1)", "centre": "attractive", "energy_released_eV": {"HSE06": 7.64, "DD-r²SCAN": 8.82, "HISS": 8.51, "r²SCAN": 6.79}, "barrier_rests_on_an_extended_curve_in": "DD-r²SCAN, HISS and r²SCAN", "barrier_on_the_curves_eV": {"HSE06": "over 2.5", "DD-r²SCAN": "over 2.5", "HISS": "over 2.5", "r²SCAN": "over 2.5"}, "Marcus's_barrier_eV": {"HSE06": "over 2.5", "DD-r²SCAN": "over 2.5", "HISS": "over 2.5", "r²SCAN": "over 2.5"}, "emitted_light_eV": {"HSE06": 5.97, "DD-r²SCAN": 6.96, "HISS": 6.64, "r²SCAN": 5.2}, "its_width_at_0_K_eV": {"HSE06": 0.64, "DD-r²SCAN": 0.66, "HISS": 0.66, "r²SCAN": 0.65}, "doubts_on_the_cross_section": "In HSE06 the capture releases over three times its relaxation energy, where one vibration gives far too little, and other routes usually take over. An attractive centre often captures much faster through its hydrogen-like states.", "direct_multiphonon_cross_section_at_300_K_cm²": {"HSE06": "under 1e-24", "r²SCAN": "under 1e-24"}, "in_HSE06": {"coupling_eV_per_u½Å": 0.0059, "coupling_taken_at": "Rh_i(-2)", "Sommerfeld_factor_at_300_K": 31.0}}, "agreement_between_methods": {"the_level_lies": {"in the gap's upper half": "HSE06, DD-r²SCAN, HISS and r²SCAN"}, "the_lower_barrier_on_the_curves_is": {"the electron's": "HSE06, DD-r²SCAN, HISS and r²SCAN"}, "the_electron's_capture_is": {"not inverted": "HSE06, DD-r²SCAN, HISS and r²SCAN"}, "the_hole's_capture_is": {"inverted": "HSE06, DD-r²SCAN, HISS and r²SCAN"}, "range_of_λ_among_the_hybrids_as_percent_of_its_mean": 8}, "atoms_in_HSE06": {"orbital_that_takes_the_carrier": "By Löwdin's projections at x = 0.5 and one k-point, which can make like atoms differ, it has 25% on Rh1 (mostly d), 12% on O1 (mostly p), 7% on O2 (mostly p), 7% on Al3 (mostly p) and 7% on Al2 (mostly p), and 5% on the half of the atoms that is furthest from the defect.", "bonds_and_near_distances_that_change_most_Å_from_-1_to_-2": ["Al4–O1 2.386 → 1.911", "O1–Rh1 1.987 → 2.269", "Al3–O4 2.232 → 2.477", "Al4–O5 2.075 → 2.313", "O6–Al4 2.080 → 2.297", "O2–Rh1 2.082 → 2.288"], "columns": "atom | place at x = 0, in Å from the defect's middle | move to x = 1, in Å | moments at x = 0 and 1, in μB | Bader charges likewise", "nearest_atoms": ["Rh1 | 0.00 0.00 0.00 | 0.24 -0.06 0.09 | 0.00 0.25 | -0.95 -1.47", "O1 | -0.08 -1.19 -1.59 | 0.04 -0.09 -0.22 | 0.00 0.14 | -1.54 -1.67", "O2 | -1.15 0.89 1.49 | -0.15 0.03 -0.02 | 0.00 0.07 | -1.66 -1.70", "Al1 | 0.64 0.77 -1.94 | -0.02 -0.01 0.03 | 0.00 0.04 | 2.54 2.52", "Al2 | -1.95 -0.81 0.58 | 0.11 0.05 0.05 | 0.00 0.08 | 2.52 2.49", "Al3 | 0.57 -2.19 -0.19 | 0.03 0.00 -0.17 | 0.00 0.06 | 2.54 2.48", "O3 | 1.51 -0.76 1.62 | 0.06 0.01 0.07 | 0.00 0.04 | -1.67 -1.64", "O4 | -0.96 -2.13 1.43 | -0.06 0.01 0.09 | 0.00 0.02 | -1.72 -1.72", "Al4 | 0.52 -1.99 -3.76 | -0.07 0.08 0.21 | 0.00 0.01 | 2.59 2.58", "O5 | 2.01 -2.04 -5.19 | 0.02 0.01 -0.03 | 0.00 0.00 | -1.72 -1.72", "O6 | -0.17 -3.32 -5.20 | -0.02 -0.03 -0.02 | 0.00 0.00 | -1.72 -1.72"]}, "curves_in_HSE06": {"columns": "x | Q in u½Å | the cell's energy in eV above its own minimum, of Rh_i(-1) | of Rh_i(-2). Brackets mark a point that the curve leaves out, as one charge's electrons are changing their state there or before it, and a dash one that wasn't obtained.", "points": ["-1.12 | -4.09 | 2.619 | (3.858)", "-0.85 | -3.12 | 1.424 | (2.668)", "-0.59 | -2.15 | 0.629 | (1.868)", "-0.32 | -1.17 | 0.171 | (1.380)", "0.00 | 0.00 | 0.000 | (1.045)", "0.25 | 0.91 | 0.088 | (0.722)", "0.50 | 1.83 | 0.334 | 0.361", "0.75 | 2.74 | 0.724 | 0.099", "1.00 | 3.65 | 1.275 | 0.000", "1.30 | 4.76 | 2.239 | 0.195", "1.52 | 5.54 | 3.211 | 0.650", "1.72 | 6.28 | 4.487 | 1.460", "1.90 | 6.95 | 6.099 | 2.673"]}, "host_crystal": {"primitive_cell_Å": ["-4.7596 0.0000 0.0000", "2.3798 -4.1219 0.0000", "-2.3798 1.3740 4.3321"], "supercell_matrix": [[-2, -3, -1], [0, 2, -1], [3, 0, -1]], "nearest_image_Å": 12.7, "means_over_directions_in_r²SCAN": {"optical_permittivity": 3.1, "static_permittivity": 10.1, "mean_longitudinal_optical_phonon_meV": 108}, "masses_of_one_band_and_valley_in_HSE06": {"electron": {"density_of_states": 0.38, "harmonic_mean": 0.38}, "hole": {"density_of_states": 2.1, "harmonic_mean": 0.9}}}, "notes_on_the_results": {"notes_with_values_in_HSE06_unless_they_name_another_method": ["The search for starts, in HSE06 or r²SCAN, met a state well under its own lowest Rh_i(-2), at this charge or another, in which the host had rearranged further or another defect had formed. That state wasn't taken as a start.", "In DD-r²SCAN and HISS an atom ended over 0.25 Å from its start, so the values are for another structure than HSE06's."]}, "run_times": ["HSE06 relaxation and search for lower electronic states in our DFT code, 3 runs (191 atoms): 22 to 27 s each on one H200.", "HSE06 in our DFT code: both charges' relaxations, the points of both curves, and the searches for lower electronic states (191 atoms): 179 s on one H200.", "HSE06 relaxation of the perfect supercell, and band edges in the primitive cell, in our DFT code (190 atoms): 22 s on one H200.", "HSE06 electron–phonon couplings with the band edges in our DFT code (191 atoms): 73 s on one H200.", "DD-r²SCAN in our DFT code: both charges' relaxations, the points of both curves, and the searches for lower electronic states (191 atoms): 221 s on one H200.", "DD-r²SCAN relaxation of the perfect supercell, and band edges in the primitive cell, in our DFT code (190 atoms): 14 s on one H200.", "HISS in our DFT code: both charges' relaxations, the points of both curves, and the searches for lower electronic states (191 atoms): 229 s on one H200.", "HISS relaxation of the perfect supercell, and band edges in the primitive cell, in our DFT code (190 atoms): 28 s on one H200.", "r²SCAN in our DFT code: both charges' relaxations, the points of both curves, and the searches for lower electronic states (191 atoms): 593 s on 32 vCPUs (Intel Xeon).", "r²SCAN relaxation of the perfect supercell, and band edges in the primitive cell, in our DFT code (190 atoms): 12 s on 32 vCPUs (AMD EPYC)."]}